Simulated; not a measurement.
{"formula": "LaSbS2Br2", "space_group": "P2_1/c", "property": "the band gap in the modified Becke–Johnson potential, a semilocal stand-in for a hybrid", "method": {"name": "the mBJ potential, starting from the crystal as relaxed in r²SCAN+rVV10", "program": "VASP 6.6.1", "in_general": "Tran and Blaha's potential (2009) is made for gaps. It is self-consistent on the ground state's structure and magnetic order, without spin–orbit coupling. In our tests against measured gaps, it erred by 0.2 eV without bias for 29 common s–p semiconductors, where r²SCAN was 0.55 too low. mBJ averaged 0.7 too low for wide-gap insulators, 0.4 for empty d shells and 1.3 for copper(I). Open d shells can be far off. VASP gives the potential and its levels, and our own scripts find the band edges."}, "values": {"band_gap_in_mBJ_in_eV": null, "excess_of_the_least_direct_gap_over_the_band_gap_in_mBJ_in_eV": null}, "structure": {"cell": {"a": 8.796, "b": 9.226, "c": 17.235, "beta": 104.43}, "sites": [["La", "4e", 0.1125, 0.1307, 0.2354], ["La", "4e", 0.3775, 0.6239, 0.256], ["Sb", "4e", 0.2277, 0.6584, 0.9462], ["Sb", "4e", 0.2328, 0.0464, 0.9569], ["S", "4e", 0.0287, 0.6498, 0.4492], ["S", "4e", 0.1613, 0.6699, 0.8017], ["S", "4e", 0.1644, 0.0703, 0.8121], ["S", "4e", 0.4262, 0.6481, 0.4483], ["Br", "4e", 0.0532, 0.617, 0.1261], ["Br", "4e", 0.3375, 0.5668, 0.6573], ["Br", "4e", 0.3419, 0.1801, 0.6647], ["Br", "4e", 0.4223, 0.1208, 0.3685]], "relaxed_in": "r²SCAN+rVV10", "starting_structure": "a measured one from the Crystallography Open Database"}, "notes_on_the_results": {"notes": ["Band gap in mBJ, by VASP, on the structure that r²SCAN+rVV10 gave: not settled, since the electrons did not reach self-consistency. VASP's last run ended with a residual of 80.5 in the density, where under 0.02 is needed."]}, "run_times": {"this_calculation": ["VASP, mBJ ground state and band-edge search, with its SCF unconverged (48 atoms, 12 k-points): 4.4 h on 16 vCPUs (AMD EPYC)."]}}